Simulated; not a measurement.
{"step": "Ti(CH3CH(CH3)O)2* + H* → Ti(CH3CH(CH3)O)* + CH3CH(CH3)OH*", "face": "Ti₅Si₃(0001)", "about": "Part of a network of reactions for the thermal atomic layer deposition of Ti5Si3 on itself. The slab was cut from the crystal at rev-vdW-DF2's lattice (a = 7.444, c = 5.105 Å), and is 7.7 Å thick, with its lowest 53% of atoms held and Si and Ti outermost. In rev-vdW-DF2 it had the lowest surface energy of 13 endings of 3 low-index faces that aren't polar, each in its smallest cell, at chemical potentials midway between those of the film's equilibria with its two neighbouring solids. It's a magnet in rev-vdW-DF2, with up to 0.3 μB on an atom, and the learned potentials that proposed its structures take no spin. In rev-vdW-DF2's tests of this slab with Cl, CO and an adatom, a finer k-mesh than the energies' moved an energy of adsorption by up to 0.005 eV (0.2%), and more held layers by 0.08 eV (3.8%), where the percentages are of those energies' mean size. The moments lie in the slab's held underside, and the calculated crystal has none. They vary by a few μB a cell with the method and the k-mesh, at little cost in energy. r²SCAN+rVV10 would make the clean slab a stronger magnet, and 10 meV an atom lower than without spin, but that state isn't used.", "method": "Plane-wave PAW DFT in our DFT code. rev-vdW-DF2 made the structures and vibrations, from starts that learned potentials proposed, and r²SCAN+rVV10, optB88-vdW and RPBE are single points on those structures. optB88-vdW is close kin to rev-vdW-DF2, so their agreement shows little, and RPBE has no dispersion, so it binds large fragments too weakly. A star marks what is adsorbed. Each fragment is alone in its cell on a clean face, where a film that grows is crowded and rough. Energies are electronic, with no zero-point energy unless they say so. The slab is Ti54Si36, with its lowest 48 atoms held, in a cell of 1.44 nm² by 27.5 Å, with a dipole correction. Its k-mesh is 2×2 shifted for structures and 3×3 shifted for energies, which are extrapolated from a Gaussian smearing of 0.2 eV. Each energy had a search for lower electronic states. rev-vdW-DF2's also tested for a magnet, and the other methods have spin only where it found one. Wavenumbers are with the slab held still, so by the reduced mass the stretch of a bond to one of its atoms is too low, by up to about half where that atom is much the lighter. Reactants and products are each at their lowest found, and apart, from runs that aren't among those timed here. Atoms count as bonded within 1.22 times the sum of their covalent radii plus 0.1 Å, and hollows of different stacking aren't told apart.", "search": "The learned potential PET-MAD began 36 scans and 80 guesses with the bonds half made, and refined the lowest, which it also tried at 24 other places. Another learned potential climbed from 32 copies of the lowest tops. DFT tried 3 of the lowest paths, and a lower one may exist. Moves between sites and conformers are taken to be faster than the step. One calculator jumped between all these structures, which is the likely cause of any warning on its trajectory's energy.", "known_errors": ["Against 15 barriers of small molecules on Ru, Rh, Ir and NiAl, derived from measurements (three are those of functionals that match molecular beams, one of them RPBE), the mean absolute error was 0.41 eV (46% of the mean size) in rev-vdW-DF2, 0.50 (55%) in r²SCAN+rVV10, 0.35 (39%) in optB88-vdW and 0.16 (18%) in RPBE. On average rev-vdW-DF2 put the 7 from the gas 0.56 eV (77%) too low, the 5 splittings on the surface 0.29 eV (31%) too low and the 3 recombinations 0.28 eV (22%) too high. In rev-vdW-DF2, 29 differences between them of over 0.2 eV (0.87 on average) were 58% off, and 86% had the right sign. So rev-vdW-DF2 missed our pass mark (0.2 eV and 25%, with differences under 50% off and 85% right in sign). RPBE met it. Trends between faces are barely tested. No measured case had a halogen, a precursor or a large ligand, or was on Mo or a silicide.", "In all 26 whole reactions that were checked against tabulated enthalpies (of metal halides, carbonyls and RuO₄), all four methods put the way from the gaseous precursor to the film too far uphill, by a mean 1.6 to 1.9 eV a molecule (47% to 57% of the mean size). Their spread doesn't show this error, and how it's shared among the steps is unknown.", "A random 162 steps were searched again on PET-MAD alone, about three times as hard and from another seed. In rev-vdW-DF2 its top was over 0.1 eV lower (about 14% of a typical barrier) in 24, and that much higher in 11. Only 10 of the lower ones were converged saddles that lead to the products, and those were at most 0.5 eV lower.", "As a test of the program alone, VASP made r²SCAN+rVV10 single points on the same structures for 1099 steps of smaller fragments without spin. Its barriers differed from our DFT code's by a mean 0.004 eV (0.6% of their mean size), and by at most 0.03."], "outcome": "The top is a saddle that was converged on DFT's forces, with a negative curvature along its mode. DFT relaxations from its two sides gave the structures before and after it. Those could stop at 0.05 eV/Å, so either may be a shelf and no true minimum.", "top_above_the_reactants_eV": {"r²SCAN+rVV10": 3.37, "optB88-vdW": 3.22, "RPBE": 3.0}, "reaction_energy_eV": {"rev-vdW-DF2": 2.46, "r²SCAN+rVV10": 2.57, "optB88-vdW": 2.51, "RPBE": 2.15, "range": "0.42 eV, 17% of their mean size (0.11 eV without RPBE)", "signs": "agree"}, "rates": {"about": "By transition-state theory, at kT/h over the highest in free energy of the top and the two sides, with no tunnelling, diffusion or count of equivalent paths. Where two fragments meet, a constant is per site, and is to be multiplied by both coverages. The adsorbate's atoms vibrate harmonically on a rigid slab, with imaginary modes and those under 50 cm⁻¹ raised to that, which understates the entropy of what is loosely bound.", "°C": [200, 300, 400], "forward": {"rev-vdW-DF2_zero_point_change_to_the_top_eV": -0.08, "rev-vdW-DF2_prefactor_over_the_top_at_300_°C_per_s": "3.1e+13", "log10_rate_constant_per_s": {"rev-vdW-DF2": [-19.7, -13.8, -9.7], "r²SCAN+rVV10": [-21.6, -15.4, -11.0], "optB88-vdW": [-20.1, -14.1, -10.0], "RPBE": [-17.7, -12.2, -8.3], "range": [3.9, 3.2, 2.7], "range_without_RPBE": [1.9, 1.6, 1.3]}}, "backward": {"rev-vdW-DF2_zero_point_change_to_the_top_eV": -0.19, "rev-vdW-DF2_prefactor_over_the_top_at_300_°C_per_s": "6.2e+12", "log10_rate_constant_per_s": {"rev-vdW-DF2": [7.1, 8.1, 8.9], "r²SCAN+rVV10": [6.2, 7.4, 8.3], "optB88-vdW": [7.2, 8.2, 8.9], "RPBE": [5.7, 7.0, 7.9], "range": [1.5, 1.2, 1.0], "range_without_RPBE": [1.0, 0.8, 0.6]}}}, "in_rev-vdW-DF2": {"apart": {"Ti(CH3CH(CH3)O)2*": "Ti to 3 Si and 3 Ti; O to 1 Ti (×2)", "H*": "H to 3 Ti", "Ti(CH3CH(CH3)O)*": "Ti to 3 Si and 4 Ti; O to 1 Ti", "CH3CH(CH3)OH*": "O to 1 Ti"}, "along_the_path": {"before": {"eV_against_the_top_on_the_structures_mesh": -3.13, "parting_Ti1–O12_Å": 1.98, "forming_O12–H24_Å": 2.94, "bonded": "Ti to 3 Si and 3 Ti; O to 1 Ti (×2); H to 3 Ti"}, "top": {"eV_against_the_top_on_the_structures_mesh": 0.0, "parting_Ti1–O12_Å": 3.33, "forming_O12–H24_Å": 1.25, "bonded": "Ti to 3 Si and 4 Ti; O to 1 Ti (×2); H to 1 Ti"}, "after": {"eV_against_the_top_on_the_structures_mesh": -0.42, "parting_Ti1–O12_Å": 3.45, "forming_O12–H24_Å": 0.98, "bonded": "Ti to 3 Si and 4 Ti; O to 1 Ti (×2)"}}, "at_the_top": {"bonds_to_the_slab_Å": {"Ti1–Ti(s)": [2.52, 2.85, 3.13, 3.28], "Ti1–Si(s)": [2.62, 2.63, 2.71], "O12–Ti(s)": [1.99], "O23–Ti(s)": [2.02], "H24–Ti(s)": [1.97]}, "own_bonds_Å": {"C2–C6": 1.52, "C6–C8": 1.52, "C6–O12": 1.44, "C13–C17": 1.52, "C17–C19": 1.52, "Ti1–O23": 2.03, "C17–O23": 1.45, "O12–H24": 1.25}, "bader_charge_e": 0.04, "bader_charges_e": {"Ti1": 1.12, "C2": 0.02, "C6": 0.49, "C8": 0.02, "O12": -1.1, "C13": 0.02, "C17": 0.47, "C19": -0.01, "O23": -1.16}, "work_function_eV": {"clean": 4.54, "with_it": 3.48}, "d_band_centre_of_the_bonded_atoms_when_clean_eV": 1.02, "moment_of_the_cell_μB": {"clean": 2.07, "with_it": 2.44}, "largest_move_of_a_slab_atom_Å": 0.27, "wavenumbers_cm-1": "1275i 47 52 59 61 62 76 107 140 151 157 172 199 226 231 237 244 280 282 296 385 391 414 456 498 520 528 812 817 895 900 908 914 916 930 1081 1093 1117 1120 1145 1146 1299 1300 1313 1317 1339 1351 1357 1367 1416 1423 1428 1428 1438 1442 1451 1456 1476 2846 2879 2884 2930 2937 2940 2950 2996 3003 3006 3009 3012 3013 3020", "structure_Å": "Ti1 0.00 0.00 1.24; C2 -3.41 0.37 3.43; H3 -3.65 0.10 4.46; H4 -4.32 0.31 2.82; H5 -2.70 -0.37 3.03; C6 -2.83 1.78 3.37; H7 -1.89 1.82 3.96; C8 -3.79 2.84 3.91; H9 -4.01 2.65 4.97; H10 -3.35 3.84 3.82; H11 -4.74 2.82 3.35; O12 -2.45 2.12 2.03; C13 0.06 -3.39 3.83; H14 -0.23 -4.23 3.20; H15 0.76 -3.75 4.60; H16 -0.84 -2.99 4.33; C17 0.73 -2.32 2.99; H18 1.63 -2.74 2.49; C19 1.13 -1.08 3.78; H20 1.64 -0.34 3.14; H21 1.84 -1.32 4.58; H22 0.24 -0.62 4.25; O23 -0.18 -1.89 1.95; H24 -3.40 2.63 1.41; Ti(s) 0.07 0.18 -1.28; Ti(s) -2.11 1.99 0.07; Ti(s) 2.72 1.12 -0.21; Ti(s) -0.47 -2.56 0.06; Si(s) -2.13 -0.63 -0.14; Si(s) 0.42 2.41 0.08; Si(s) 1.89 -1.25 -0.10"}}, "doubts": ["Some of these results are doubtful; see the notes after them."], "notes_on_the_results": {"doubts": ["Ti(CH3CH(CH3)O)2* has no spin in r²SCAN+rVV10, which would make the slab a stronger magnet. Its energy includes rev-vdW-DF2's change with spin less the clean slab's, of -0.02 eV.", "Ti(CH3CH(CH3)O)2* had the program's warning on its electronic state: unconfirmed state.", "H* has no spin in r²SCAN+rVV10, which would make the slab a stronger magnet. Its energy includes rev-vdW-DF2's change with spin less the clean slab's, of -0.03 eV.", "H* had the program's warning on its electronic state: changed order, unconfirmed state.", "Ti(CH3CH(CH3)O)* has no spin in r²SCAN+rVV10, which would make the slab a stronger magnet. Its energy includes rev-vdW-DF2's change with spin less the clean slab's, of -0.05 eV.", "Ti(CH3CH(CH3)O)* had the program's warning on its electronic state: unconfirmed state.", "CH3CH(CH3)OH* has no spin in r²SCAN+rVV10, which would make the slab a stronger magnet. Its energy includes rev-vdW-DF2's change with spin less the clean slab's, of -0.01 eV.", "CH3CH(CH3)OH* had the program's warning on its electronic state: unconfirmed state.", "The top has no spin in r²SCAN+rVV10, which would make the slab a stronger magnet. Its energy includes rev-vdW-DF2's change with spin less the clean slab's, of -0.02 eV.", "The top had the program's warning on its electronic state: unconfirmed state."]}, "run_times": ["a search for a fragment's poses with the learned potential PET-MAD (113 atoms): 1,295 s on 16 vCPUs (AMD EPYC).", "a search for a step's saddles with the learned potential PET-MAD (114 atoms): 5,678 s on 16 vCPUs (AMD EPYC).", "rev-vdW-DF2 search for a saddle and its ends in our DFT code, with the learned potential PET-MAD choosing the steps, 2 runs (114 atoms): 2,623 to 14,379 s each on 16 vCPUs (AMD EPYC, Intel Xeon).", "rev-vdW-DF2 relaxation of a slab in our DFT code (90 atoms): 360 s on 16 vCPUs (AMD EPYC).", "rev-vdW-DF2 single point on a slab in our DFT code, with a search for lower electronic states, 4 runs (90 to 114 atoms): 91 to 3,225 s each on 16 vCPUs (AMD EPYC).", "r²SCAN+rVV10 single point on a slab in our DFT code, with a search for lower electronic states, 2 runs (90 to 114 atoms): 168 to 273 s each on 16 vCPUs (AMD EPYC).", "optB88-vdW single point on a slab in our DFT code, with a search for lower electronic states (90 atoms): 2,312 s on 16 vCPUs (Intel Xeon).", "RPBE single point on a slab in our DFT code, with a search for lower electronic states (90 atoms): 973 s on 16 vCPUs (AMD EPYC).", "searches for saddles and their ends with a learned potential, and not DFT (114 atoms): 24 s on one shared H100.", "rev-vdW-DF2 single point on a slab in our DFT code, with a search for lower electronic states (114 atoms): 1,972 s on 32 vCPUs (Intel Xeon).", "optB88-vdW single point on a slab in our DFT code, with a search for lower electronic states (114 atoms): 476 s on 32 vCPUs (AMD EPYC).", "RPBE single point on a slab in our DFT code, with a search for lower electronic states (114 atoms): 1,103 s on 32 vCPUs (Intel Xeon).", "rev-vdW-DF2 force constants of an adsorbate by finite differences in our DFT code, 4 runs (114 atoms): 2,065 to 6,247 s each on 16 vCPUs (AMD EPYC, Intel Xeon)."]}